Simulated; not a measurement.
{"formula": "Sr2CaTi3O9", "space_group": "P4/mmm", "property": "infrared spectrum", "method": {"name": "r²SCAN, from the harmonic vibrations at Γ and the Born charges", "program": "dft", "known_error": "In our tests of r²SCAN on 200 measured infrared and Raman lines of 41 crystals, half of the frequencies were within 1.6% and nine in ten within 7%, soft ones worst, but no intensity was compared with a measurement."}, "notes": ["By symmetry, the optical modes are 4A1g + B1g + 5Eg, seen in Raman spectra alone; 7A2u + 9Eu, seen in infrared spectra alone; and 2B2u, seen in neither.", "Only a few kinds of bond are examined in naming a mode's motion, so it may also stretch others.", "The lines are at their harmonic, transverse frequencies, and a negative one is imaginary. Stability away from Γ wasn't calculated. Intensities are areas, averaged over directions and for a mole of the formula as it's written. A relative one has the largest as 100, and is null where symmetry forbids the line. Brackets give the direction of the field that is absorbed. Only the main shares of the kinetic energy are given.", "The remaining notes are on the crystal's structure and ground state.", "The gap in r²SCAN is typically 20 to 30% too narrow, by our tests."], "caution": "Some of these results are doubtful; see the notes after them.", "values": {"infrared_active_lines": 16, "strongest_line_cm-1": null, "as_calculated_for_the_unstable_structure": {"strongest_line_cm-1": null, "its_intensity_km_per_mol": null, "total_intensity_km_per_mol": 32148, "highest_polar_longitudinal_frequency_cm-1": 849, "lines": [{"frequency_cm-1": -115, "symmetry": "Eu (⊥ c)", "relative_intensity": 100, "raman_active": false, "kinetic_energy": "O 54%, Ca 32%"}, {"frequency_cm-1": -90, "symmetry": "A2u (∥ c)", "relative_intensity": 69, "raman_active": false, "kinetic_energy": "O 69%, Ti 17%", "motion": "stretches Ti–O"}, {"frequency_cm-1": 66, "symmetry": "Eu (⊥ c)", "relative_intensity": 33, "raman_active": false, "kinetic_energy": "Ti 40%, O 22%, Ca 20%"}, {"frequency_cm-1": 76, "symmetry": "Eg", "relative_intensity": null, "raman_active": true, "kinetic_energy": "Sr 53%, Ti 47%"}, {"frequency_cm-1": 129, "symmetry": "Eg", "relative_intensity": null, "raman_active": true, "kinetic_energy": "O 77%", "motion": "stretches Ti–O"}, {"frequency_cm-1": 138, "symmetry": "Eu (⊥ c)", "relative_intensity": 1, "raman_active": false, "kinetic_energy": "Ti 41%, Ca 25%, O 17%"}, {"frequency_cm-1": 143, "symmetry": "Eg", "relative_intensity": null, "raman_active": true, "kinetic_energy": "Ti 43%, Sr 34%, O 23%"}, {"frequency_cm-1": 145, "symmetry": "Eu (⊥ c)", "relative_intensity": 10, "raman_active": false, "kinetic_energy": "O 59%, Ti 34%"}, {"frequency_cm-1": 153, "symmetry": "A1g", "relative_intensity": null, "raman_active": true, "kinetic_energy": "Sr 95%"}, {"frequency_cm-1": 159, "symmetry": "A2u (∥ c)", "relative_intensity": 4, "raman_active": false, "kinetic_energy": "Sr 50%, Ti 46%"}, {"frequency_cm-1": 167, "symmetry": "Eu (⊥ c)", "relative_intensity": 6, "raman_active": false, "kinetic_energy": "Ti 41%, Sr 27%, O 22%"}, {"frequency_cm-1": 182, "symmetry": "A2u (∥ c)", "relative_intensity": 3, "raman_active": false, "kinetic_energy": "Ca 78%"}, {"frequency_cm-1": 220, "symmetry": "Eu (⊥ c)", "relative_intensity": 0, "raman_active": false, "kinetic_energy": "O 99%"}, {"frequency_cm-1": 225, "symmetry": "B2u", "relative_intensity": null, "raman_active": false, "kinetic_energy": "O 100%"}, {"frequency_cm-1": 251, "symmetry": "A2u (∥ c)", "relative_intensity": 0, "raman_active": false, "kinetic_energy": "Ti 47%, O 47%"}, {"frequency_cm-1": 254, "symmetry": "B1g", "relative_intensity": null, "raman_active": true, "kinetic_energy": "O 100%"}, {"frequency_cm-1": 256, "symmetry": "A1g", "relative_intensity": null, "raman_active": true, "kinetic_energy": "O 53%, Ti 43%"}, {"frequency_cm-1": 271, "symmetry": "B2u", "relative_intensity": null, "raman_active": false, "kinetic_energy": "O 100%"}, {"frequency_cm-1": 287, "symmetry": "Eu (⊥ c)", "relative_intensity": 0, "raman_active": false, "kinetic_energy": "O 99%"}, {"frequency_cm-1": 303, "symmetry": "Eg", "relative_intensity": null, "raman_active": true, "kinetic_energy": "O 100%"}, {"frequency_cm-1": 518, "symmetry": "A2u (∥ c)", "relative_intensity": 0, "raman_active": false, "kinetic_energy": "O 56%, Ti 44%"}, {"frequency_cm-1": 524, "symmetry": "A1g", "relative_intensity": null, "raman_active": true, "kinetic_energy": "O 52%, Ti 48%"}, {"frequency_cm-1": 528, "symmetry": "Eu (⊥ c)", "relative_intensity": 1, "raman_active": false, "kinetic_energy": "O 100%", "motion": "stretches Ti–O"}, {"frequency_cm-1": 532, "symmetry": "Eg", "relative_intensity": null, "raman_active": true, "kinetic_energy": "O 100%", "motion": "stretches Ti–O"}, {"frequency_cm-1": 547, "symmetry": "A2u (∥ c)", "relative_intensity": 15, "raman_active": false, "kinetic_energy": "O 99%", "motion": "stretches Ti–O"}, {"frequency_cm-1": 553, "symmetry": "Eu (⊥ c)", "relative_intensity": 32, "raman_active": false, "kinetic_energy": "O 100%", "motion": "stretches Ti–O"}, {"frequency_cm-1": 758, "symmetry": "A1g", "relative_intensity": null, "raman_active": true, "kinetic_energy": "O 91%", "motion": "stretches Ti–O"}, {"frequency_cm-1": 821, "symmetry": "A2u (∥ c)", "relative_intensity": 1, "raman_active": false, "kinetic_energy": "O 91%", "motion": "stretches Ti–O"}]}}, "structure": {"cell": {"a": 3.889, "c": 11.664}, "sites": [["Sr", "2g", 0, 0, 0.3318], ["Ca", "1a", 0, 0, 0], ["Ti", "1d", 0.5, 0.5, 0.5], ["Ti", "2h", 0.5, 0.5, 0.1638], ["O", "1c", 0.5, 0.5, 0], ["O", "2e", 0, 0.5, 0.5], ["O", "2h", 0.5, 0.5, 0.3321], ["O", "4i", 0, 0.5, 0.1622]], "relaxed_in": "r²SCAN", "starting_structure": "a calculated one from the Materials Project"}, "ground_state": {"method": "r²SCAN", "program": "dft", "energy_above_hull_meV_per_atom": 23, "magnetic_order": "none"}, "notes_on_the_results": {"notes": ["The mode at 115i cm⁻¹ would give the strongest line if its frequency were real. No line or strength counts as a value, since the structure is unstable.", "The Born charges, as means over directions and each element's atoms, are 2.53 for Sr, 2.51 for Ca, 7.12 for Ti and −3.21 for O. A line's dipole needn't follow from the mean Born charges, since their principal values run from −5.81 to −1.94 for O.", "An imaginary frequency means that in r²SCAN the crystal would distort along that vibration. Moving the atoms along the vibration at 115i cm⁻¹ would lower the space group to Amm2 or Pmm2, or further, depending on how its components are combined.", "The remaining notes are on the crystal's structure and ground state.", "Another structure of this formula, one from the Materials Project in space group Pm, lies 11 meV per atom below the crystal."]}, "run_times": {"this_property": ["r²SCAN DFPT Γ-point phonons, permittivity and Born charges with their ground state (15 atoms, 100 k-points, further k-points of its own for the field's response): 18 s on 16 vCPUs (AMD EPYC)."]}}